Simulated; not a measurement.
{"formula": "TlFe(SeO4)2", "space_group": "R-3", "property": "effective masses", "method": {"name": "r²SCAN+U without spin–orbit coupling or phonons, as the bare bands' conductivity masses, averaged over each edge's carriers at 300 K", "program": "The DFT code and BoltzTraP2 26.3.1"}, "notes": ["A carrier's mass is the harmonic mean over directions.", "The distance to the next band is the least at one k-point, among the states within 0.1 eV of the edge.", "The masses are averaged over magnetic domains.", "The moments are held in their order, which a real crystal may have lost at 300 K. Another order, even of nearly the same energy, can halve or double a heavy mass.", "Values are capped at 50 mₑ. A heavier mass is only rough, and the interpolation's noise can make it far too light.", "These masses can depend strongly on the U, and with the same U two codes differed by a quarter in one of our tests. Real carriers in such a crystal may hop as small polarons, which are left out.", "The remaining notes are on the crystal's structure and ground state.", "In our tests on oxides, the gap in r²SCAN with a U missed measured ones by 0.5 eV on average, and was about as often too wide as too narrow.", "r²SCAN+U can choose the wrong magnetic order, or give one to a crystal that really has none."], "caution": "Some of these results are doubtful; see the notes after them.", "values": {"electron_mass_mₑ": 13, "electron_masses_by_direction_mₑ": {"in the ab plane": 8.5, "along c": "over 50"}, "electron_density_of_states_mass_mₑ": 13, "effective_density_of_conduction_states_at_300_K_per_cm3": 1.1e+21, "distance_to_the_next_conduction_band_of_its_spin_eV": 0.01, "hole_mass_mₑ": 6.8, "hole_masses_by_direction_mₑ": {"in the ab plane": 5.4, "along c": 15}, "hole_density_of_states_mass_mₑ": 16, "effective_density_of_valence_states_at_300_K_per_cm3": 1.5e+21, "distance_to_the_next_valence_band_of_its_spin_eV": 0.0}, "structure": {"cell": {"a": 4.992, "c": 25.297}, "sites": [["Tl", "3a", 0, 0, 0], ["Fe", "3b", 0, 0, 0.5], ["Se", "6c", 0, 0, 0.235], ["O", "6c", 0, 0, 0.2991], ["O", "18f", 0.007, 0.3678, 0.8803]], "relaxed_in": "r²SCAN+U (U = 2.5 eV on Fe)", "starting_structure": "a calculated one from the Alexandria database"}, "ground_state": {"method": "r²SCAN+U", "program": "dft", "energy_above_hull_meV_per_atom": 0, "magnetic_order": "antiferromagnetic", "kind_of_order_is_decided_in_this_method": false}, "notes_on_the_results": {"notes": ["Electrons: 8.46 mₑ in the ab plane and 660 along c, with a harmonic mean of 12.6. Their density-of-states mass, with all bands and valleys, is 12.7 mₑ. At the edge's own wavevector, the next band of its spin lies 0.11 eV higher. Among the states within 0.1 eV of the edge, that vertical distance falls to about 0.01 eV.", "The magnetic cell is twice as large as the crystal's primitive cell. That folds the bands, so the next band can be the same one, brought from another wavevector.", "The remaining notes are on the crystal's structure and ground state.", "The magnetic order is undecided, since the lowest states are too close to rank with confidence.", "The gap depends on the order: in r²SCAN+U and on the same k-points, another state, with a net moment of 5.0 μB per formula unit, has a gap that is 0.09 eV narrower."], "on_the_method": {"known_error": "We have no test on magnets or on bands as narrow as its electrons' and holes', whose masses depend strongly on the functional and the U, and whose real carriers often hop as small polarons."}}, "run_times": {"this_property": ["r²SCAN+U single point with band energies, 6 runs (24 atoms, 128 k-points, spin-polarised): from 25 s (bands at 1 k-point) to 1.8 min (bands at 267 k-points) on 16 vCPUs, summing to 6.8 min.", "BoltzTraP2, band interpolation and Boltzmann transport (24 atoms, 14 bands, 612 irreducible k-points): 9 s on 4 vCPUs (Intel Xeon).", "Together these used 1.8 vCPU-hours."]}}